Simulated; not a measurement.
{"reaction": "LaCp2H → LaCp2 + H", "what": "Loss of H from bis(cyclopentadienyl)hydridolanthanum as a radical, in the gas", "ligands": {"Cp": "cyclopentadienyl"}, "about": "Each species is calculated as one uncharged molecule in vacuum, in its lowest form found, whatever its form in a real solid, liquid or vapour. Molecules are chosen to fill series, and some have never been made.", "series": ["Loss of H from MCp2H as a radical, in the gas", "Loss of X from LaCp2X as a radical, in the gas", "Loss of H from LaHZ2 as a radical, in the gas"], "method": {"program": "The DFT code, in Gaussian basis sets, with all electrons and scalar relativity (X2C).", "structures": "Shapes, conformers and spins were searched with the learned potential OrbMol-v2. The lowest few of each spin were then relaxed in PBE0-D3(BJ), which also gave the harmonic vibrations. That used x2c-TZVPPall on C and H, and the energies' basis on other atoms.", "energies": "Single points on those structures, each with a search for lower electronic states, in x2c-TZVPPall (quadruple zeta from K on) with added diffuse functions, and with no counterpoise correction. Open shells are unrestricted, and so is a singlet where that lowers it. Each species has the spin that is lowest in ωB97M-V, which is the main method. ωB97M(2) is a double hybrid. Its second-order term can fail badly for a partly filled d shell, above all in the first row.", "CCSD(T)": "On restricted Hartree–Fock orbitals, in x2c-TZVPPall, plus MP2's change on going to x2c-QZVPPall with added diffuse functions. Hf to Hg instead have cc-pwCVTZ-PP and cc-pwCVQZ-PP, with core potentials. The valence is correlated, with any shells just under it, and the rest is frozen. It isn't extrapolated to a complete basis.", "thermal_terms": "An ideal gas at 1 bar, of rigid rotors with PBE0-D3(BJ)'s unscaled harmonic vibrations. The entropy of modes under about 100 cm⁻¹ is damped by Grimme's formula. Only one conformer counts, so entropies and free energies of floppy molecules are rough. All the methods share these terms, and the spin–orbit shift.", "charges_and_bond_orders": "Intrinsic charges and spin populations come from the DFT code's own form of intrinsic atomic orbitals, and bond orders are Wiberg–Mayer indices in similar orbitals.", "spin_orbit_coupling": "Its shift is that of self-consistent two-component PBE0, in a triple-zeta basis with spin–orbit core potentials on heavy atoms. A light degenerate radical has its first-order lowering instead, and a free F, Cl or Br atom has its hydride's shift plus that lowering (an atom's from the DFT code's built-in PBE atom)."}, "check_against_measurements": "This reaction counts as unchecked, as the check had too few cases like it. On 30 measured transition metals' bond enthalpies (nearly all to F, Cl or methyl, and none of them to Zr or Hf), ωB97M-V is off by a mean of 18 kJ/mol (4.8%), and passes the marks that were set beforehand.", "check_of_the_search": "Of 139 random reactions that were searched again, with 2.5 times the effort and other random starts, 0 of 263 species and 2 of 32 saddles came out over 4 kJ/mol lower. The largest fall in a barrier was 41 kJ/mol (13%). The reaction enthalpies moved by a mean of 0.1 kJ/mol (0.04%). That leaves out 1 whose repeat hadn't ended.", "doubts": ["Some of these results are doubtful; see the notes after them."], "products_less_reactants": {"enthalpy_at_298_K_kJ_per_mol": {"ωB97M-V": 297.8, "PBE0-D3(BJ)": 274.4, "r²SCAN-D4": 276.6, "ωB97M(2)": 285.5, "CCSD(T)": 296.5}, "its_parts_kJ_per_mol": {"ωB97M-V electronic energy": 306.8, "spin–orbit shift": -0.1, "PBE0-D3(BJ) zero-point energy": -13.4, "heating to 298 K": 4.3}, "ωB97M-V_Gibbs_energy_at_1_bar_kJ_per_mol": {"298 K": 262, "500 K": 237, "700 K": 212}, "D3(BJ)_dispersion's_part_of_PBE0's_value_kJ_per_mol": 2.5}, "the_broken_bond_in_PBE0-D3(BJ)": {"ligand": "H", "distances_Å": {"La–H": 2.107}, "bond_order": 0.85, "relaxed_force_constant_N_per_m": 92, "ligand's_intrinsic_charge_e": -0.32, "ligand's_Bader_charge_e": -0.61, "electronic_energy_to_part_the_unrelaxed_fragments_kJ_per_mol": 285, "their_relaxation_afterwards_kJ_per_mol": {"the rest": -1, "the ligand": 0}}, "ceilings_on_the_rate": {"method": "A rough ceiling, as no path was searched: the equilibrium constant, times the rate at which the two products would rejoin if every collision of hard spheres 5 Å across did so, and at most kT/h. A barrier to rejoining, a change of spin or the need to line up makes the real rate lower, perhaps by powers of ten. It's the forward rate alone, in the high-pressure limit, so a small molecule at a reactor's pressure can be far slower, and a surface far faster. The rates aren't checked against measurements, and an error of 10 kJ/mol changes one 8-fold at 300 °C. The methods share their entropies, whose error can be tenfold too, and isn't in the spread.", "200 °C": {"log10_of_the_rate_per_s": {"ωB97M-V": -16.0, "PBE0-D3(BJ)": -13.4, "r²SCAN-D4": -13.6, "ωB97M(2)": -14.6, "CCSD(T)": -15.8}, "spread_across_methods_in_powers_of_ten": 2.6, "in_ωB97M-V": {"set_by": "the products' parting", "ΔH_kJ_per_mol": 299, "log10_of_the_prefactor_of_exp(−ΔH/RT)_per_s": 17.0}}, "300 °C": {"log10_of_the_rate_per_s": {"ωB97M-V": -10.3, "PBE0-D3(BJ)": -8.1, "r²SCAN-D4": -8.3, "ωB97M(2)": -9.1, "CCSD(T)": -10.1}, "spread_across_methods_in_powers_of_ten": 2.1, "in_ωB97M-V": {"set_by": "the products' parting", "ΔH_kJ_per_mol": 299, "log10_of_the_prefactor_of_exp(−ΔH/RT)_per_s": 17.0}}, "400 °C": {"log10_of_the_rate_per_s": {"ωB97M-V": -6.2, "PBE0-D3(BJ)": -4.4, "r²SCAN-D4": -4.6, "ωB97M(2)": -5.3, "CCSD(T)": -6.1}, "spread_across_methods_in_powers_of_ten": 1.8, "in_ωB97M-V": {"set_by": "the products' parting", "ΔH_kJ_per_mol": 299, "log10_of_the_prefactor_of_exp(−ΔH/RT)_per_s": 17.0}}}, "species": [{"species": "LaCp2H", "name": "bis(cyclopentadienyl)hydridolanthanum", "formula": "C10H11La", "spin": "singlet", "starts_relaxed": {"by the learned potential": 32, "by DFT, until clearly higher": 1}, "in_PBE0-D3(BJ)": {"bonds_to_the_centre": [{"ligand": "Cp", "count": 2, "binds": "by 5 of its 5 possible donor atoms", "distances_Å": {"La–C": [2.752, 2.766, 2.785, 2.798, 2.805]}, "sum_of_those_bonds'_orders": 1.15, "ligand's_intrinsic_charge_e": -0.34}, {"ligand": "H", "count": 1, "distances_Å": {"La–H": 2.107}, "bond_order": 0.85, "relaxed_force_constant_N_per_m": 92, "ligand's_intrinsic_charge_e": -0.32}], "angles_degrees": {"Cp–La–Cp": [131], "Cp–La–H": [100]}, "centre's_charge_e": {"intrinsic": 1.01, "Bader": 1.82}, "dipole_moment_D": 3.93, "highest_filled_level_eV": -6.04, "orbital_gap_eV": 4.69, "zero_point_energy_kJ_per_mol": 450.0, "entropy_at_298_K_J_per_mol_K": 435, "strongest_harmonic_infrared_bands_[cm⁻¹,km/mol]": [[241, 115], [480, 132], [786, 403], [1038, 60], [1306, 513]], "atoms_Å": "La 0.000 0.000 0.000; C -0.701 -1.192 2.440; C 0.557 -1.744 2.116; C 1.517 -0.717 2.199; C 0.850 0.469 2.575; C -0.519 0.174 2.731; H -1.639 -1.728 2.483; H 0.756 -2.780 1.877; H 2.579 -0.823 2.030; H 1.313 1.431 2.739; H -1.293 0.872 3.011; C 0.700 1.062 -2.497; C 0.627 2.170 -1.631; C 1.683 2.061 -0.704; C 2.417 0.893 -1.005; C 1.808 0.275 -2.114; H 0.037 0.864 -3.328; H -0.112 2.954 -1.663; H 1.905 2.763 0.087; H 3.302 0.548 -0.490; H 2.150 -0.627 -2.604; H -1.644 1.308 0.160"}}, {"species": "LaCp2", "name": "bis(cyclopentadienyl)lanthanum", "formula": "C10H10La", "spin": "doublet", "⟨S²⟩_in_ωB97M-V": 0.751, "starts_relaxed": {"by the learned potential": 32, "by DFT, until clearly higher": 2}, "in_PBE0-D3(BJ)": {"bonds_to_the_centre": [{"ligand": "Cp", "count": 1, "binds": "by 5 of its 5 possible donor atoms", "distances_Å": {"La–C": [2.745, 2.759, 2.76, 2.773, 2.783]}, "sum_of_those_bonds'_orders": 1.26, "ligand's_intrinsic_charge_e": -0.35}, {"ligand": "Cp", "count": 1, "binds": "by 5 of its 5 possible donor atoms", "distances_Å": {"La–C": [2.728, 2.752, 2.758, 2.793, 2.802]}, "sum_of_those_bonds'_orders": 1.25, "ligand's_intrinsic_charge_e": -0.35}], "angles_degrees": {"Cp–La–Cp": [129]}, "centre's_charge_e": {"intrinsic": 0.71, "Bader": 1.33}, "centre's_intrinsic_spin_population": 0.95, "dipole_moment_D": 2.79, "highest_filled_level_eV": -3.16, "orbital_gap_eV": 1.9, "zero_point_energy_kJ_per_mol": 436.6, "entropy_at_298_K_J_per_mol_K": 441, "strongest_harmonic_infrared_bands_[cm⁻¹,km/mol]": [[261, 32], [764, 126], [778, 149], [796, 33], [1033, 91]], "atoms_Å": "La 0.000 0.000 0.000; C 1.328 -2.401 0.289; C 1.629 -1.962 -1.016; C 0.455 -2.049 -1.793; C -0.576 -2.543 -0.972; C -0.040 -2.754 0.316; H 2.026 -2.481 1.109; H 2.596 -1.629 -1.365; H 0.362 -1.790 -2.837; H -1.592 -2.738 -1.283; H -0.574 -3.156 1.167; C 0.038 2.046 -1.839; C -0.129 2.722 -0.611; C 1.061 2.590 0.130; C 1.968 1.827 -0.629; C 1.338 1.495 -1.848; H -0.683 1.994 -2.641; H -1.011 3.268 -0.305; H 1.253 3.006 1.110; H 2.974 1.563 -0.339; H 1.782 0.935 -2.658"}}, {"species": "H", "name": "hydrogen atom", "formula": "H", "smiles": "[H]", "spin": "doublet", "⟨S²⟩_in_ωB97M-V": 0.75}], "notes_on_the_results": {"doubts": ["CCSD(T) is unsure for LaCp2, whose T1 diagnostic is 0.070."]}, "run_times": ["search over shapes, conformers and spins, with the learned potential OrbMol-v2, 2 runs (21 to 22 atoms): 97 to 133 s each on 4 vCPUs (AMD EPYC).", "PBE0-D3(BJ) relaxations and vibrations, in the DFT code, 2 runs (21 to 22 atoms): 317 to 525 s each on 16 vCPUs (AMD EPYC).", "single points in four functionals, with PBE0's charges and bond orders, in the DFT code, 2 runs (21 to 22 atoms): 169 to 377 s each on 16 vCPUs (AMD EPYC).", "PBE0-D3(BJ) relaxations and vibrations, in the DFT code (1 atoms): 4 s on 4 vCPUs (Intel Xeon).", "single points in four functionals, with PBE0's charges and bond orders, in the DFT code (1 atoms): 7 s on 4 vCPUs (Intel Xeon).", "PBE0 single points without and with spin–orbit coupling, in the DFT code, 2 runs (21 to 22 atoms): 31 to 123 s each on 8 vCPUs (AMD EPYC).", "CCSD(T) in a triple-zeta basis, and MP2 in a quadruple-zeta one, in the DFT code (22 atoms): 30 s on one H200.", "CCSD(T) in a triple-zeta basis, and MP2 in a quadruple-zeta one, in the DFT code (21 atoms): 235 s on one H100.", "PBE0 single points without and with spin–orbit coupling, in the DFT code (1 atoms): 3 s on 4 vCPUs (AMD EPYC).", "CCSD(T) in a triple-zeta basis, and MP2 in a quadruple-zeta one, in the DFT code (1 atoms): 2 s on 4 vCPUs (AMD EPYC).", "PBE0-D3(BJ) single points of the two unrelaxed fragments, in the DFT code (21 atoms): 69 s on 8 vCPUs (AMD EPYC)."]}